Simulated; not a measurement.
{"formula": "MgCN2", "space_group": "R-3m", "property": "a calculation that gave no result", "of": {"calculation": "a search for hops in a learned potential", "settings": {"ion": "Mg", "by": "interstitial"}}, "method": {"name": "a search for hops in a learned potential, for the crystal as relaxed in r²SCAN", "program": "UPET 0.3.1, and the DFT code"}, "notes": ["The remaining notes are on the crystal's structure and ground state.", "The gap in r²SCAN is typically 20 to 30% too narrow, by our tests."], "caution": "The crystal's structure or ground state is in some doubt; see the notes after the results.", "structure": {"cell": {"a": 3.264, "c": 14.125}, "sites": [["Mg", "3a", 0, 0, 0], ["C", "3b", 0, 0, 0.5], ["N", "6c", 0, 0, 0.4134]], "relaxed_in": "r²SCAN", "starting_structure": "a calculated one from the Materials Project"}, "ground_state": {"method": "r²SCAN", "program": "dft", "energy_above_hull_meV_per_atom": 0, "magnetic_order": "none"}, "notes_on_the_results": {"notes": ["No barrier is given for interstitial Mg in all three directions, since the search in the learned potential failed to reach the saddle of a hop that may decide the barrier, and a second search, in PET-OMat, gave no sound path either. So DFT had no sound path to calculate. The search ran in the learned potential PET-MAD, in a supercell of 64 atoms that repeats every 8.9 Å, with the crystal's lattice held. The interstitial and its saddles were then relaxed again in a cell of 256 atoms (14.1 Å), whose energies are given. The potential has no notion of charge. The interstitial can rest in several forms. Form A is at (0.67, 0.33, 0.15), with 3 C at 2.08 Å and 6 N at 2.12 to 2.46 Å. Form B, which is 0.05 eV lower, is at (0.67, 0.33, 0.09), with 4 N at 1.98 to 2.12 Å and 3 C at 2.32 Å. Energies are counted from the interstitial's lowest form. The interstitial's lowest hops are one from form B to form A, of 0.84 Å along c, with its saddle at 0.07 eV; one from form B to form A, in which 2 atoms move together, by 2.80 and 2.25 Å, at 0.22 eV in the smaller cell; one from form B to form B, in which 2 atoms move together, by 2.25 and 2.25 Å, at 0.23 eV in the smaller cell; one from form A to form A, in which 2 atoms move together, by 2.80 and 2.80 Å, at 0.24 eV in the smaller cell; one from form B to form A, in which 2 atoms move together, by 2.64 and 2.25 Å, at 0.51 eV. A saddle that is given only for the smaller cell couldn't be followed into the larger. Of 26 candidate hops, 19 were followed to a saddle, and 7 of those proved to be several hops in a row. As the potential relaxes them, without DFT, the hops that it followed to a saddle cross the crystal in all three directions at 0.51 eV, which is at best an upper limit. That figure doesn't count as a value. Halfway along, and roughly relaxed by the potential in the smaller cell, one hop whose saddle wasn't reached lies at 0.39 eV. The search broke down there, so that is no result. Its band had its highest image at 0.56 eV when given up, which is no result either. The search was then repeated with PET-OMat as the potential. As the potential relaxes them, without DFT, the hops that it followed to a saddle cross the crystal in all three directions at 0.42 eV, which is at best an upper limit. That figure doesn't count as a value. Halfway along, and roughly relaxed by the potential in the smaller cell, 2 hops whose saddles weren't reached lie at 0.09 eV (though its saddle is probably over 0.13) and 0.59 eV. The search broke down there, so that is no result. Every barrier, place, length and energy here, but the perfect crystal's, comes from structures that the learned potential relaxed and DFT didn't. The potential's own figures are also in doubt, since the top of a hop that may decide the barrier changes from 0.23 to 0.00 eV between supercells of 64 and 256 atoms. Fixed settings of the search for hops, unless a run says otherwise: BFGS relaxes the defect's forms to 0.015 eV/Å or for 150 steps, whichever comes first. A band starts with 5 to 9 images between its ends, and has springs of 1 eV/Å² and the improved tangent. FIRE moves it to 0.3 eV/Å or for 25 steps, and then, with its top image climbing and looser limits for the others, to 0.04 eV/Å or for 80 steps. A band that passes a resting place is split there. A top image that hasn't settled is then moved on its own, by BFGS. A hop is given up if its ends relax to other places, if over 0.12 eV/Å is left on its top image, or if an atom jumps over 2.2 Å between images. In a larger cell BFGS relaxes each form and saddle to 0.01 eV/Å or for 110 steps, with a saddle kept from moving along its band. Any band still running 120 minutes into the search is stopped, and so is any relaxation at 180 minutes. Within one search, any second potential only recalculates the energies, with no atom moved, and its figures aren't given here.", "The remaining notes are on the crystal's structure and ground state.", "Learned potentials relaxed some other structures of this formula and put them higher, and DFT didn't calculate them, so one may still be lower."]}, "run_times": {"this_calculation": ["The learned potential PET-MAD, relaxations and nudged elastic bands for an interstitial's hops (65 atoms, at least 19 paths, minima and saddles relaxed again with 257 atoms): 2.1 h on 16 vCPUs (AMD EPYC).", "The learned potential PET-OMat, relaxations and nudged elastic bands for an interstitial's hops (65 atoms, at least 17 paths, minima and saddles relaxed again with 257 atoms): 61 min on 16 vCPUs (AMD EPYC).", "Together these used 50 vCPU-hours."]}}